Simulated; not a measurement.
{"formula": "FeNi4Rh", "space_group": "P6/mmm", "property": "Bader charges", "method": {"name": "r²SCAN, with Bader's analysis of the density", "program": "our DFT code", "known_error": "In our tests on over 100 crystals, our DFT code's and VASP's mean charges of an element differed by 0.01 e in the median, and by about 0.3 e at most, in perchlorates, where our DFT code's match a calculation with all the electrons."}, "notes": ["A Bader charge is not an oxidation state: in a salt it's usually smaller, and in an alloy it also counts how the atoms share the space.", "Our own script averages the atoms' charges, and gives any maximum of the density on a bond between two like atoms of a non-metal or metalloid to those atoms.", "Electrons between the atoms, as in an electride, count as an atom's unless the density has a maximum there.", "The remaining notes are on the crystal's structure and ground state.", "r²SCAN puts the magnetic metals Cr, Fe and Co too low in energy beside many of their compounds, so one that has been made can seem unstable, most of all where that element is among its competing phases.", "r²SCAN can give a metal moments that are too large, or that the real one lacks, and can choose the wrong order."], "values": {"mean_charges_e": {"Fe": 0.62, "Ni": -0.04, "Rh": -0.47}, "mean_basin_volumes_Å3": {"Fe": 10.3, "Ni": 11.0, "Rh": 15.0}}, "structure": {"cell": {"a": 4.013, "c": 4.96}, "sites": [["Fe", "1a", 0, 0, 0], ["Ni", "4h", "1/3", "2/3", 0.2478], ["Rh", "1b", 0, 0, 0.5]], "relaxed_in": "r²SCAN", "starting_structure": "a calculated one from the Alexandria database"}, "ground_state": {"method": "r²SCAN", "program": "our DFT code", "energy_above_hull_meV_per_atom": 75, "magnetic_order": "ferromagnetic"}, "run_times": {"this_property": ["Our DFT code, r²SCAN single point with Bader charges (6 atoms, 1,440 k-points, spin-polarised): 77 s on 4 vCPUs (Intel Xeon)."]}}